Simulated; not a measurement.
{"formula": "Gd2Pt", "space_group": "Pnma", "property": "magnetic moments under pressure", "method": {"name": "r²SCAN, from cells of slightly less and more volume with the shape and atoms relaxed, at 0 K", "program": "dft", "known_error": "In our tests of r²SCAN on three strongly magnetic metals, the net moment's fall with pressure was within 12% of the measured one in two of them, but three times too small in YFe₂, and in 29 crystals whose d ln m/d ln V was 1 or more, another meta-GGA found no magnetic order in half, and typically differed by a factor of two in the rest."}, "notes": ["The values leave out spin–orbit coupling.", "The remaining notes are on the crystal's structure and ground state.", "r²SCAN can choose the wrong magnetic order in a metal."], "caution": "The crystal's structure or ground state is in some doubt; see the notes after the results.", "values": {"log_moment_slope_with_log_volume": 0.13, "hydrostatic_bulk_modulus_GPa": 70.0}, "structure": {"cell": {"a": 7.17, "b": 4.851, "c": 8.87}, "sites": [["Gd", "4c", 0.0086, 0.25, 0.1671], ["Gd", "4c", 0.1453, 0.25, 0.5855], ["Pt", "4c", 0.2443, 0.25, 0.9079]], "relaxed_in": "r²SCAN", "starting_structure": "a measured one from the Crystallography Open Database"}, "ground_state": {"method": "r²SCAN", "program": "dft", "energy_above_hull_meV_per_atom": 10, "magnetic_order": "ferromagnetic", "kind_of_order_is_decided_in_this_method": false}, "notes_on_the_results": {"notes": ["With 2% less and more volume (steps of 0.02 in ln V), and the shape and atoms relaxed, in the same magnetic order, the pressure changes by +1.45 and −1.35 GPa, which is a bulk modulus of 70.0 GPa. Each 1% of volume changes a by 0.40%, b by 0.34% and c by 0.26%.", "The integral of the spin density's size, which is 5.14 μB per atom, changes by −0.27% when squeezed and by +0.24% when stretched, so d ln m/d ln V is 0.13. The net moment changes by −0.035 and +0.030 μB per formula unit.", "The remaining notes are on the crystal's structure and ground state.", "The magnetic order is undecided, since the lowest states are too close to rank with confidence."]}, "run_times": {"this_property": ["r²SCAN relaxation in a fixed cell, 8 runs (12 atoms, 280 k-points, spin-polarised): from 24 s (1 step) to 76 s (3 steps) on 16 vCPUs, summing to 7.3 min."]}}